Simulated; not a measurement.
{"formula": "Ti3MoAs4", "space_group": "P-3m1", "property": "magnetic ground state among collinear orders", "method": {"name": "r²SCAN", "program": "dft", "known_error": "On metals with no moment on V to Ni or in an f shell in our tests, it told rightly whether a magnet has a net moment or is an antiferromagnet in 4 of 7, gave moments to 7 of 18 that have no magnetic order, and made weak magnets' moments several times too large. Its competing phases and elements may have used any of our builds. Put on one zero, their energies agreed within 0.13 meV per atom in nine of ten, but about one magnetic run in fifty ended in another state."}, "notes": ["The moments are spins alone, and a site's is that within a sphere whose radius is about 0.4 of its atom's shortest bond.", "A label such as Ti1 counts that element's sites, in the structure's order."], "caution": "Some of these results are doubtful; see the notes after them.", "values": {"magnetic_order": "antiferromagnetic", "kind_of_order_is_decided_in_this_method": true, "net_moment_μB_per_formula_unit": 0.0, "site_moments_μB": {"Ti1": [0.23, -0.23], "Ti2": [0.26, -0.26], "Mo": [0.67, -0.67]}, "list_of_orders": [{"order": "the ground state's order (spins opposed in all of the Ti1–Ti2 pairs at 3.11 Å)", "energy_meV_per_magnetic_atom": -15.1}, {"order": "no moments", "energy_meV_per_magnetic_atom": 0}]}, "structure": {"cell": {"a": 3.562, "c": 12.57}, "sites": [["Ti", "1a", 0, 0, 0], ["Ti", "2c", 0, 0, 0.2473], ["Mo", "1b", 0, 0, 0.5], ["As", "2d", "1/3", "2/3", 0.1237], ["As", "2d", "1/3", "2/3", 0.6262]], "relaxed_in": "r²SCAN", "starting_structure": "a calculated one from the Materials Project"}, "ground_state": {"method": "r²SCAN", "program": "dft", "energy_above_hull_meV_per_atom": 67}, "notes_on_the_results": {"notes": ["By their coarse meshes of k-points, the list's energies can be several meV off.", "Spins are opposed in 2/3 of the Mo–Mo pairs at 3.56 Å. The spins form alternating (100) layers, 3.1 Å apart. Only some starts reach its moments, and DFT often gives such a metal moments that the real one lacks, so this one's may not be real.", "This is the lowest state found from 12 collinear starts. The list's distances and energies, per Mo, are from rougher runs with fewer k-points, on the structure relaxed from parallel spins. With the two compared states relaxed and with the full k-points, this state lies 18.9 meV per Mo below the state without moments."]}}